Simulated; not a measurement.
{"formula": "Sc3MoO6", "space_group": "R-3", "property": "a calculation that gave no result", "of": {"calculation": "a search for hops corrected by DFT", "settings": {"ion": "O", "by": "vacancy", "directions": 1}}, "method": {"name": "a search for hops corrected by DFT, for the crystal as relaxed in r²SCAN+U (U = 2.7 eV on Mo)", "program": "UPET 0.3.1, and our DFT code"}, "notes": ["The remaining notes are on the crystal's structure and ground state.", "In r²SCAN+U, our DFT code puts Mo₂O₃, of which our lists have no measured sample, 0.2 eV per Mo below a mixture of Mo and MoO₂, with the metal at its fitted energy. VASP, whose U acts on other orbitals, puts it 0.1 eV above. So the energy of a reaction in which trivalent Mo changes its valence is unsure by a few tenths of an eV per Mo, which can bear on the energy above the hull.", "The gap in r²SCAN+U may be too narrow, but a U on Mo or W can also open a gap in a crystal that is really a metal.", "r²SCAN+U can choose the wrong magnetic order, or give one to a crystal that really has none."], "structure": {"cell": {"a": 8.915, "c": 10.51}, "sites": [["Sc", "18f", 0.0404, 0.2658, 0.2083], ["Mo", "3a", 0, 0, 0], ["Mo", "3b", 0, 0, 0.5], ["O", "18f", 0.0213, 0.218, 0.4005], ["O", "18f", 0.0273, 0.1875, 0.8674]], "relaxed_in": "r²SCAN+U (U = 2.7 eV on Mo)", "starting_structure": "a calculated one from the Alexandria database"}, "ground_state": {"method": "r²SCAN+U", "program": "our DFT code", "energy_above_hull_meV_per_atom": 18, "magnetic_order": "antiferromagnetic"}, "notes_on_the_results": {"notes": ["No barrier is given for O by vacancies, since DFT didn't settle the saddle in 10 steps from the learned potential's structure. The search ran in the learned potential PET-OMat, in a supercell of 80 atoms that repeats every 8.9 Å, with the crystal's lattice held. The vacancy is made by removing O²⁻, against a uniform background charge. As the potential relaxes it in this supercell, without DFT, the vacancy is lowest at O2. It is 0.30 eV higher at O1. In r²SCAN+U, O2 is the lowest, and O1 is 0.25 eV higher. Energies are counted from the vacancy's lowest form, and the potential's values, in the same supercell, are in brackets. Those values and all of the potential's other figures below come from structures that the potential relaxed and DFT didn't. The vacancy's hops calculated in r²SCAN+U are one from O2 to O2, of 2.71 Å in the ab plane, with its saddle at 1.08 eV (1.67); one from O2 to O1, of 2.64 Å, at 1.21 eV (1.92); one from O2 to O1, of 3.21 Å, at 1.41 eV (1.95). DFT's steps broke off before they had settled the saddle at 1.08 eV, so that energy is only the last step's, and is no result. The potential's own energies, on structures that it relaxed and DFT didn't, give 1.95 eV in this supercell. DFT has no energy for the saddle that limits the path, so none of its figures counts as a value. In the supercell the potential has 2.02 eV for the saddle that limits its own easiest path, and on the same structures, with no atom moved, a second potential, MACE-MPA-0, has 1.51 eV."]}, "run_times": {"this_calculation": ["The learned potential PET-OMat, relaxations and nudged elastic bands for a vacancy's hops, then single points of the smaller cell in MACE-MPA-0 (79 atoms, at least 11 paths, minima and saddles relaxed again with 319 atoms): 19 min on 16 vCPUs (AMD EPYC).", "The learned potential PET-OMat, finite-difference Hessian to precondition DFT's steps, 5 runs (79 atoms): 54 to 58 s each on 4 vCPUs (AMD EPYC), summing to 4.7 min.", "Our DFT code, r²SCAN+U single point, 37 runs (79 atoms, 1 k-point, spin-polarised, charged cell): 37 s to 3.2 min each on 4 vCPUs (AMD EPYC), summing to 35 min.", "Together these used 7.8 vCPU-hours."]}}